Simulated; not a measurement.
{"formula": "YbCmV2O8", "space_group": "I-4m2", "property": "band gap", "method": {"name": "HSE06, without phonons or spin–orbit coupling", "program": "dft", "known_error": "We have no test on such magnets, and in our tests on four magnetic dioxides of actinides HSE06 missed the measured gap by 0.3 eV on average."}, "notes": ["HSE06 with spin–orbit coupling isn't set up here for magnets.", "Spin–orbit coupling, which is left out, splits a partly filled f shell, and may change this gap markedly.", "The remaining notes are on the crystal's structure and ground state.", "Nearly all the compounds of Cm from which the hull is built are copies of like elements' compounds, so a missing competing phase is likelier than usual.", "r²SCAN binds trivalent Yb too weakly, by about 0.6 eV for each Yb atom beyond its usual error, and divalent YbCl₂ by 0.4, in our tests against measurement. It also puts Yb's filled 4f levels too high, which narrows the gap of a compound of divalent Yb or closes it.", "The ground state's two gaps alone don't show whether spin–orbit coupling has inverted the bands.", "r²SCAN can choose the wrong magnetic order, or give one to a crystal that really has none."], "structure": {"cell": {"a": 7.175, "c": 6.316}, "sites": [["Yb", "2a", 0, 0, 0], ["Cm", "2c", 0, 0.5, 0.25], ["V", "2b", 0, 0, 0.5], ["V", "2d", 0, 0.5, 0.75], ["O", "8i", 0.1802, 0, 0.6762], ["O", "8i", 0.313, 0, 0.0817]], "relaxed_in": "r²SCAN", "starting_structure": "a guess, made by putting other elements into another crystal's structure, with its cell estimated from like compounds, by learned potentials and a fit to DFT's volumes"}, "values": {"band_gap_eV": 3.98, "gap_type": "direct", "valence_top_at": "Γ", "conduction_bottom_at": "Γ", "least_direct_gap_eV": 3.98, "band_gap_with_spin_orbit_eV": null}, "ground_state": {"method": "r²SCAN", "program": "dft", "energy_above_hull_meV_per_atom": 7, "band_gap_eV": 0.23, "band_gap_with_spin_orbit_eV": 0.06, "magnetic_order": "ferrimagnetic"}, "notes_on_the_results": {"notes": ["Both edges belong to the majority spin.", "The remaining notes are on the crystal's structure and ground state.", "A run with spin–orbit coupling can settle in several states, so it was started both afresh and from the saved density of a run without the coupling. The start from the density gives the values with the coupling, since it ended 31 meV per Yb atom below the fresh start, which had no gap, or one under 0.05 eV. These starts can't rule out a still lower state. Each run that read the density was on the DFT code, and its time includes a repeat of the run that saved it."]}, "run_times": {"this_property": ["HSE06 single point with band energies (12 atoms, 45 k-points, bands at 5 k-points, spin-polarised): 3.9 min on 16 vCPUs (Intel Xeon)."]}}